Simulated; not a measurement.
{"material": "Sb(0001) on Zr-ended ZrB₂(0001) (aluminium diboride structure)", "family": "metal films on borides", "design": {"metal": "Sb(0001)", "substrate": "ZrB2(0001):Zr"}, "interface": "Sb(0001) on Zr-ended ZrB₂(0001) (aluminium diboride structure)", "metal_structure": "α-arsenic", "model": "A clean film on a clean face, at 0 K. It is strained to a common cell with at least six of its atoms to a layer, and never to a smaller one or a multiple of that, even where the two lattices match, so it usually meets the face at many different sites. The work of adhesion is the work to part them, or twice the metal's surface energy if that is less. The contact angle follows from it by the Young–Dupré equation.", "method": "r²SCAN+rVV10 with PAW at 450 eV, in the DFT code. The learned potential PET-MAD searched for the face's reconstruction and the film's placing, and DFT relaxed the lowest that it found, with the ceramic's lower half held and the film's outer layers rigid. There is no dipole correction. Each material's crystal and surface energy, and an insulator's band edges, were calculated once beforehand, and aren't among this design's timed runs.", "check_against_measurements": {"summary": "The work of adhesion was compared with published wetting, mostly read at second hand (Samsonov 1973, Passerone 2006 and 2007, and others). Nearly all is of liquid drops, whose works were divided by 0.78, the median ratio of the liquids' measured tensions to the calculated surface energies. On 18 pairs, changes were 1.21 J/m² off, against 1.36 for predicting none. All 18 were calculated to wet fully, though 13 were measured at over 90°, perhaps on oxidised faces. Each value is then twice the metal's surface energy, whatever the substrate. With one disputed pair, Cu on TiB₂, the method is no better than predicting no change. The height is unchecked. Those pairs are all on TiB₂, ZrB₂ and HfB₂, so the other borides are unchecked, as are films of Sb, Bi and compounds.", "properties": {"work of adhesion": {"bar": "missed, with an error in a change of 1.21 J/m² where at most 0.45 was allowed, and 55% of signs right where 80% were needed", "least_change_taken_as_resolved": "1.3 J/m²"}}}, "caution": "Some of these results are doubtful; see the notes after them.", "work_of_adhesion_J_per_m2": 0.6, "work_to_part_J_per_m2": 1.97, "work_to_part_before_sides_relax_J_per_m2": 2.14, "work_to_part_by_PET_MAD_J_per_m2": 1.77, "given_back_as_sides_relax_J_per_m2": {"film": 0.14, "ceramic": 0.03}, "contact_angle_degrees": 0, "metal_surface_energy_J_per_m2": 0.3, "ceramic_surface_energy_mean_of_both_faces_J_per_m2": 4.35, "first_layer_above_highest_ceramic_atom_angstrom": 2.43, "first_layer_to_nearest_ceramic_atom": {"Sb–B": {"least_angstrom": 4.17, "mean_angstrom": 4.31, "film_atoms": 7, "film_atoms_near_the_least": 6, "near_means_within_angstrom": 0.35}, "Sb–Zr": {"least_angstrom": 2.79, "mean_angstrom": 2.86, "film_atoms": 7, "film_atoms_near_the_least": 7, "near_means_within_angstrom": 0.35}}, "in_the_top_angstrom_of_a_cell_of_the_bare_face": "1 Zr", "area_angstrom2": 104.0, "film_principal_strains": [-0.0428, -0.0428], "angle_as_laid_between_film_shortest_in_plane_bond_and_face_shortest_repeat_degrees": 10.9, "k_mesh": [3, 3, 1], "crystals": ["Sb is indexed in R-3m, with a = 4.328 Å, c = 11.344 Å, as DFT relaxed it. It started from the Crystallography Open Database's entry 9009655, which PET-MAD relaxed first."], "structure_relaxed_by_PET_MAD": {"cell_angstrom": [[-9.492, -5.48, 0.0], [0.0, -10.96, 0.0], [0.0, 0.0, 31.62]], "elements": ["B", "B", "B", "B", "B", "B", "B", "B", "B", "B", "B", "B", "B", "B", "B", "B", "B", "B", "B", "B", "B", "B", "B", "B", "Zr", "Zr", "Zr", "Zr", "Zr", "Zr", "Zr", "Zr", "Zr", "Zr", "Zr", "Zr", "B", "B", "B", "B", "B", "B", "B", "B", "B", "B", "B", "B", "B", "B", "B", "B", "B", "B", "B", "B", "B", "B", "B", "B", "Zr", "Zr", "Zr", "Zr", "Zr", "Zr", "Zr", "Zr", "Zr", "Zr", "Zr", "Zr", "B", "B", "B", "B", "B", "B", "B", "B", "B", "B", "B", "B", "B", "B", "B", "B", "B", "B", "B", "B", "B", "B", "B", "B", "Zr", "Zr", "Zr", "Zr", "Zr", "Zr", "Zr", "Zr", "Zr", "Zr", "Zr", "Zr", "Sb", "Sb", "Sb", "Sb", "Sb", "Sb", "Sb", "Sb", "Sb", "Sb", "Sb", "Sb", "Sb", "Sb", "Sb", "Sb", "Sb", "Sb", "Sb", "Sb", "Sb", "Sb", "Sb", "Sb", "Sb", "Sb", "Sb", "Sb", "Sb", "Sb", "Sb", "Sb", "Sb", "Sb", "Sb", "Sb", "Sb", "Sb", "Sb", "Sb", "Sb", "Sb"], "positions_angstrom": [[-7.909, -11.874, 5.5], [-6.327, -9.134, 5.5], [-7.909, -6.394, 5.5], [-3.163, -9.134, 5.5], [-4.745, -6.394, 5.5], [-6.327, -3.653, 5.5], [-1.581, -6.394, 5.5], [-3.163, -3.653, 5.5], [-4.745, -11.874, 5.5], [-9.491, -9.134, 5.5], [-1.581, -0.913, 5.5], [-9.491, -14.614, 5.5], [-6.328, -12.786, 5.5], [-4.746, -10.046, 5.5], [-6.328, -7.306, 5.5], [-1.583, -10.046, 5.5], [-3.165, -7.306, 5.5], [-4.747, -4.566, 5.5], [-0.001, -7.306, 5.5], [-1.583, -4.566, 5.5], [-3.165, -12.786, 5.5], [-7.91, -10.046, 5.5], [-0.001, -1.826, 5.5], [-7.91, -15.526, 5.5], [-7.91, -13.7, 7.142], [-6.328, -10.96, 7.142], [-7.91, -8.22, 7.142], [-3.164, -10.96, 7.142], [-4.746, -8.22, 7.142], [-6.328, -5.48, 7.142], [-1.582, -8.22, 7.142], [-3.164, -5.48, 7.142], [-4.746, -13.7, 7.142], [-9.492, -10.96, 7.142], [-1.582, -2.74, 7.142], [-9.492, -16.44, 7.142], [-7.91, -11.874, 8.954], [-6.328, -9.134, 8.954], [-7.91, -6.394, 8.954], [-3.164, -9.134, 8.954], [-4.746, -6.394, 8.954], [-6.328, -3.653, 8.954], [-1.582, -6.394, 8.954], [-3.164, -3.653, 8.954], [-4.746, -11.874, 8.954], [0.0, -3.653, 8.954], [-1.582, -0.913, 8.954], [0.0, -9.134, 8.954], [-6.328, -12.787, 8.954], [-4.746, -10.047, 8.954], [-6.328, -7.307, 8.954], [-1.582, -10.047, 8.954], [-3.164, -7.307, 8.954], [-4.746, -4.567, 8.954], [0.0, -7.307, 8.954], [-1.582, -4.567, 8.954], [-3.164, -1.827, 8.954], [-7.91, -10.047, 8.954], [0.0, -1.827, 8.954], [-7.91, -4.567, 8.954], [-7.914, -13.691, 10.729], [-6.325, -10.957, 10.743], [-7.907, -8.228, 10.73], [-3.167, -10.959, 10.746], [-4.738, -8.224, 10.736], [-6.323, -5.478, 10.719], [-1.587, -8.218, 10.741], [-3.157, -5.476, 10.736], [-4.743, -2.729, 10.736], [-0.001, -5.478, 10.742], [-1.585, -2.74, 10.742], [-0.009, -0.002, 10.726], [-7.914, -11.868, 12.516], [-6.314, -9.134, 12.514], [-7.903, -6.399, 12.465], [-3.161, -9.137, 12.53], [-4.736, -6.384, 12.49], [-6.331, -3.644, 12.477], [-1.582, -6.388, 12.522], [-3.165, -3.642, 12.516], [-4.747, -11.865, 12.531], [-9.485, -9.14, 12.513], [-1.588, -0.919, 12.513], [-9.504, -14.618, 12.488], [-6.334, -12.775, 12.507], [-4.737, -10.044, 12.534], [-6.314, -7.304, 12.48], [-1.589, -10.053, 12.514], [-3.156, -7.298, 12.517], [-4.742, -4.553, 12.49], [-0.009, -7.302, 12.51], [-1.578, -4.563, 12.52], [-3.168, -12.782, 12.529], [-7.904, -10.048, 12.52], [0.005, -1.837, 12.491], [-7.912, -15.528, 12.461], [-7.925, -13.722, 14.169], [-6.326, -10.96, 14.252], [-7.89, -8.204, 14.19], [-3.15, -10.967, 14.294], [-4.74, -8.19, 14.215], [-6.332, -5.474, 14.132], [-1.575, -8.228, 14.234], [-3.172, -5.459, 14.227], [-4.776, -13.698, 14.218], [0.004, -5.481, 14.251], [-1.566, -2.737, 14.228], [0.024, -10.973, 14.154], [-14.267, -15.192, 16.724], [-7.296, -12.719, 16.759], [-10.253, -15.709, 16.774], [-15.587, -22.256, 16.908], [-12.754, -19.008, 16.732], [-8.95, -19.818, 16.796], [-11.538, -12.004, 16.769], [-12.416, -16.656, 18.433], [-15.038, -19.823, 18.456], [-8.433, -17.422, 18.507], [-13.78, -12.832, 18.512], [-11.08, -20.63, 18.53], [-7.028, -10.403, 18.433], [-9.664, -13.457, 18.483], [-6.552, -8.061, 20.828], [-9.264, -11.193, 20.828], [-11.976, -14.324, 20.828], [-7.908, -15.107, 20.828], [-14.688, -17.456, 20.828], [-10.62, -18.238, 20.828], [-13.332, -21.37, 20.828], [-14.236, -15.107, 22.339], [-7.456, -12.758, 22.339], [-10.168, -15.89, 22.339], [-15.592, -22.153, 22.339], [-12.88, -19.021, 22.339], [-8.812, -19.804, 22.339], [-11.524, -11.976, 22.339], [-12.428, -16.673, 24.61], [-15.14, -19.804, 24.61], [-8.36, -17.456, 24.61], [-13.784, -12.758, 24.61], [-11.072, -20.587, 24.61], [-7.004, -10.41, 24.61], [-9.716, -13.541, 24.61], [-6.552, -8.061, 26.12], [-9.264, -11.193, 26.12], [-11.976, -14.324, 26.12], [-7.908, -15.107, 26.12], [-14.688, -17.456, 26.12], [-10.62, -18.238, 26.12], [-13.332, -21.37, 26.12]]}, "structure_relaxed_by_DFT": {"cell_angstrom": [[-9.492, -5.48, 0.0], [0.0, -10.96, 0.0], [0.0, 0.0, 31.62]], "elements": ["B", "B", "B", "B", "B", "B", "B", "B", "B", "B", "B", "B", "B", "B", "B", "B", "B", "B", "B", "B", "B", "B", "B", "B", "Zr", "Zr", "Zr", "Zr", "Zr", "Zr", "Zr", "Zr", "Zr", "Zr", "Zr", "Zr", "B", "B", "B", "B", "B", "B", "B", "B", "B", "B", "B", "B", "B", "B", "B", "B", "B", "B", "B", "B", "B", "B", "B", "B", "Zr", "Zr", "Zr", "Zr", "Zr", "Zr", "Zr", "Zr", "Zr", "Zr", "Zr", "Zr", "B", "B", "B", "B", "B", "B", "B", "B", "B", "B", "B", "B", "B", "B", "B", "B", "B", "B", "B", "B", "B", "B", "B", "B", "Zr", "Zr", "Zr", "Zr", "Zr", "Zr", "Zr", "Zr", "Zr", "Zr", "Zr", "Zr", "Sb", "Sb", "Sb", "Sb", "Sb", "Sb", "Sb", "Sb", "Sb", "Sb", "Sb", "Sb", "Sb", "Sb", "Sb", "Sb", "Sb", "Sb", "Sb", "Sb", "Sb", "Sb", "Sb", "Sb", "Sb", "Sb", "Sb", "Sb", "Sb", "Sb", "Sb", "Sb", "Sb", "Sb", "Sb", "Sb", "Sb", "Sb", "Sb", "Sb", "Sb", "Sb"], "positions_angstrom": [[-7.909, -11.874, 5.5], [-6.327, -9.134, 5.5], [-7.909, -6.394, 5.5], [-3.163, -9.134, 5.5], [-4.745, -6.394, 5.5], [-6.327, -3.653, 5.5], [-1.581, -6.394, 5.5], [-3.163, -3.653, 5.5], [-4.745, -11.874, 5.5], [-9.491, -9.134, 5.5], [-1.581, -0.913, 5.5], [-9.491, -14.614, 5.5], [-6.328, -12.786, 5.5], [-4.746, -10.046, 5.5], [-6.328, -7.306, 5.5], [-1.583, -10.046, 5.5], [-3.165, -7.306, 5.5], [-4.747, -4.566, 5.5], [-0.001, -7.306, 5.5], [-1.583, -4.566, 5.5], [-3.165, -12.786, 5.5], [-7.91, -10.046, 5.5], [-0.001, -1.826, 5.5], [-7.91, -15.526, 5.5], [-7.91, -13.7, 7.142], [-6.328, -10.96, 7.142], [-7.91, -8.22, 7.142], [-3.164, -10.96, 7.142], [-4.746, -8.22, 7.142], [-6.328, -5.48, 7.142], [-1.582, -8.22, 7.142], [-3.164, -5.48, 7.142], [-4.746, -13.7, 7.142], [-9.492, -10.96, 7.142], [-1.582, -2.74, 7.142], [-9.492, -16.44, 7.142], [-7.91, -11.874, 8.954], [-6.328, -9.134, 8.954], [-7.91, -6.394, 8.954], [-3.164, -9.134, 8.954], [-4.746, -6.394, 8.954], [-6.328, -3.653, 8.954], [-1.582, -6.394, 8.954], [-3.164, -3.653, 8.954], [-4.746, -11.874, 8.954], [0.0, -3.653, 8.954], [-1.582, -0.913, 8.954], [0.0, -9.134, 8.954], [-6.328, -12.787, 8.954], [-4.746, -10.047, 8.954], [-6.328, -7.307, 8.954], [-1.582, -10.047, 8.954], [-3.164, -7.307, 8.954], [-4.746, -4.567, 8.954], [0.0, -7.307, 8.954], [-1.582, -4.567, 8.954], [-3.164, -1.827, 8.954], [-7.91, -10.047, 8.954], [0.0, -1.827, 8.954], [-7.91, -4.567, 8.954], [-7.913, -13.693, 10.729], [-6.325, -10.959, 10.743], [-7.909, -8.23, 10.732], [-3.167, -10.962, 10.746], [-4.738, -8.227, 10.738], [-6.324, -5.48, 10.719], [-1.586, -8.221, 10.741], [-3.157, -5.479, 10.738], [-4.743, -2.732, 10.738], [-0.001, -5.481, 10.742], [-1.585, -2.742, 10.741], [-0.009, -0.004, 10.728], [-7.912, -11.87, 12.516], [-6.315, -9.14, 12.509], [-7.906, -6.402, 12.461], [-3.162, -9.141, 12.533], [-4.736, -6.39, 12.486], [-6.332, -3.644, 12.476], [-1.582, -6.394, 12.522], [-3.165, -3.644, 12.513], [-4.746, -11.868, 12.538], [-9.488, -9.142, 12.512], [-1.591, -0.922, 12.519], [-9.504, -14.62, 12.486], [-6.333, -12.778, 12.504], [-4.739, -10.05, 12.533], [-6.316, -7.311, 12.476], [-1.593, -10.057, 12.514], [-3.157, -7.307, 12.514], [-4.743, -4.555, 12.487], [-0.009, -7.307, 12.512], [-1.58, -4.567, 12.522], [-3.168, -12.784, 12.53], [-7.905, -10.053, 12.518], [0.0, -1.84, 12.491], [-7.916, -15.531, 12.462], [-7.927, -13.723, 14.154], [-6.333, -10.961, 14.257], [-7.889, -8.211, 14.166], [-3.156, -10.971, 14.307], [-4.744, -8.193, 14.212], [-6.332, -5.476, 14.112], [-1.578, -8.235, 14.232], [-3.177, -5.46, 14.202], [-4.775, -13.704, 14.216], [0.001, -5.489, 14.246], [-1.563, -2.746, 14.226], [0.019, -10.976, 14.148], [-14.279, -15.182, 16.686], [-7.319, -12.743, 16.738], [-10.256, -15.768, 16.749], [-15.597, -22.203, 16.879], [-12.808, -18.991, 16.714], [-8.919, -19.791, 16.73], [-11.492, -11.97, 16.698], [-12.45, -16.649, 18.422], [-15.086, -19.811, 18.522], [-8.385, -17.432, 18.581], [-13.78, -12.81, 18.457], [-11.073, -20.567, 18.458], [-7.022, -10.425, 18.42], [-9.7, -13.51, 18.454], [-6.551, -8.058, 20.791], [-9.263, -11.189, 20.791], [-11.975, -14.32, 20.791], [-7.907, -15.103, 20.791], [-14.687, -17.452, 20.791], [-10.619, -18.235, 20.791], [-13.331, -21.366, 20.791], [-14.235, -15.103, 22.302], [-7.455, -12.755, 22.302], [-10.167, -15.886, 22.302], [-15.591, -22.149, 22.302], [-12.879, -19.018, 22.302], [-8.811, -19.801, 22.302], [-11.523, -11.972, 22.302], [-12.427, -16.669, 24.573], [-15.139, -19.801, 24.573], [-8.359, -17.452, 24.573], [-13.783, -12.755, 24.573], [-11.071, -20.584, 24.573], [-7.003, -10.406, 24.573], [-9.715, -13.538, 24.573], [-6.551, -8.058, 26.083], [-9.263, -11.189, 26.083], [-11.975, -14.32, 26.083], [-7.907, -15.103, 26.083], [-14.687, -17.452, 26.083], [-10.619, -18.235, 26.083], [-13.331, -21.366, 26.083]]}, "work_of_adhesion_is_capped": "The calculated work to part is larger than the metal's own work of cohesion, so the work of adhesion is the latter. The work to part is the interface's, and a margin of under about 0.1 J/m² doesn't settle which would break first.", "notes_on_the_results": {"known_limit": "The work to part is the strained film's, while the metal's surface energy is the unstrained one. The contact angle, the cap on the work of adhesion and any interface energy therefore mix the two, and may be biased where the strain changes the film's area by over 5%, as it does in this cell. The size of that bias wasn't calculated. "}, "run_times": ["search of a film's placings with PET-MAD (150 atoms): 61 s on 16 vCPUs (AMD EPYC).", "r²SCAN+rVV10 relaxation of a slab, 5 runs (42 to 150 atoms): 44 to 572 s each on 16 vCPUs (AMD EPYC, Intel Xeon)."]}